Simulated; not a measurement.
{"formula": "MgNb2O6", "space_group": "P4_2/mnm", "property": "large polarons", "method": {"name": "r²SCAN, by Fröhlich's model and Feynman's solution of it, from the band masses, the Born charges and the vibrations at Γ", "program": "dft", "known_error": "In our tests on six simple semiconductors and halides, the electrons' coupling lay within 20% of the value that follows from measurements in five (listed by Devreese, arXiv:cond-mat/0004497) and was half of it in CuCl (whose measured phonon we took from memory), and holes, edges of d or f bands and compounds of Pb, Bi or Po weren't tested."}, "notes": ["Masses are in electron masses, at the polar phonons' energy from each band edge, and α is the Fröhlich coupling. The model leaves out short-range forces, which can trap a carrier whatever its α.", "Here k is in the reciprocal vectors of the cell that is given.", "The remaining notes are on the crystal's structure and ground state.", "The gap in r²SCAN is typically 20 to 30% too narrow, by our tests."], "caution": "Some of these results are doubtful; see the notes after them.", "structure": {"cell": {"a": 4.728, "c": 9.184}, "sites": [["Mg", "2a", 0, 0, 0], ["Nb", "4e", 0, 0, 0.3322], ["O", "4f", 0.3107, 0.3107, 0], ["O", "8j", 0.298, 0.298, 0.3247]], "relaxed_in": "r²SCAN", "starting_structure": "a guess, made by putting other elements into another crystal's structure, and relaxing or resizing it with learned potentials"}, "values": {"electron_frohlich_coupling": null, "electron_polaron_binding_meV": null, "electron_polaron_mass_m_e": null, "hole_frohlich_coupling": null, "hole_polaron_binding_meV": null, "hole_polaron_mass_m_e": null, "mean_longitudinal_polar_phonon_meV": null}, "ground_state": {"method": "r²SCAN", "program": "dft", "energy_above_hull_meV_per_atom": 36, "magnetic_order": "none"}, "notes_on_the_results": {"notes": ["A vibration at Γ is imaginary, at 110i cm⁻¹, so the crystal would distort. That vibration's kinetic energy is 97% Nb.", "ε∞ is 5.40. What follows is for the undistorted crystal, and leaves out any vibration that stays imaginary with the long wave's own field. By the others, 1/ε∞ − 1/ε₀, as a mean over directions, is 0.170. The longitudinal polar modes that screen most lie between 58 and 105 meV. Of all this, only ε∞ counts as a value.", "Electrons, at a point near k = (0.21, 0, 0): the conductivity mass is 1.7, and α uses ⟨√m⟩² = 1.8. Summed over the polar modes, α is 2.85, and with a mean phonon of 90 meV the length √(ħ/2mω) is 4.8 Å. The polaron is bound by 267 meV, and its mass is 3.2. So heavy a carrier, with so short a length, may really be a small polaron, which this model doesn't describe. None of these numbers for the electrons counts as a value, since the crystal would distort.", "Holes, at Γ: the conductivity mass is 1.9, and α uses ⟨√m⟩² = 2.0. Summed over the polar modes, α is 2.93, and with a mean phonon of 90 meV the length √(ħ/2mω) is 4.6 Å. The polaron is bound by 276 meV, and its mass is 3.6. So heavy a carrier, with so short a length, may really be a small polaron, which this model doesn't describe. None of these numbers for the holes counts as a value, since the crystal would distort.", "The remaining notes are on the crystal's structure and ground state.", "The crystal lies 36 meV per atom above another structure of this formula, a measured one (COD 9012222) in space group Pbcn."]}, "run_times": {"this_property": ["r²SCAN DFPT Γ-point phonons, permittivity and Born charges with their ground state (18 atoms, 64 k-points, further k-points of its own for the field's response): 49 s on 16 vCPUs (AMD EPYC).", "r²SCAN single point with band energies (18 atoms, 75 k-points, bands at 99 k-points): 8 s on 16 vCPUs (AMD EPYC).", "r²SCAN single point with band energies, 2 runs (18 atoms, 75 k-points): 7 s (bands at 1 k-point) and 14 s (bands at 49 k-points) on 4 vCPUs (AMD EPYC).", "Together these used 17 vCPU-minutes."]}}